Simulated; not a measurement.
{"step": "SiH3* → SiH2* + H*", "covered_by": "Si*, 24 in the cell, or 15.3 a nm²", "face": "IrSi(011)", "about": "Part of a network of reactions for the thermal atomic layer deposition of IrSi on itself. The slab was cut from the crystal at rev-vdW-DF2's lattice (a = 5.556, b = 3.295, c = 6.265 Å), and is 7.4 Å thick, with its lowest 50% of atoms held and Si outermost. In rev-vdW-DF2 it had the lowest surface energy, by only 1 to 3%, of 38 endings of 9 low-index faces that aren't polar, each in its smallest cell, at chemical potentials midway between those of the film's equilibria with its two neighbouring solids. In rev-vdW-DF2's tests of this slab with Cl, CO and an adatom, a finer k-mesh than the energies' moved an energy of adsorption by up to 0.03 eV (1.6%), and more held layers by 0.07 eV (4.1%), where the percentages are of those energies' mean size.", "method": "Plane-wave PAW DFT in our DFT code. rev-vdW-DF2 made the structures and vibrations, from starts that learned potentials proposed, and r²SCAN+rVV10, optB88-vdW and RPBE are single points on those structures. optB88-vdW is close kin to rev-vdW-DF2, so their agreement shows little. RPBE has no dispersion, so it binds large fragments too weakly, to the slab and to each other. A star marks what is adsorbed. Energies are electronic, with no zero-point energy unless they say so. PET-MAD ran with D3 dispersion. The slab is Ir48Si48, with its lowest 48 atoms held, in a cell of 1.57 nm² by 27.5 Å, with a dipole correction. Its k-mesh is 2×2 shifted for structures and 2×2 shifted for energies, which are extrapolated from a Gaussian smearing of 0.2 eV. Each energy had a search for lower electronic states. rev-vdW-DF2's also tested for a magnet, and the other methods have spin only where it found one. In a bond or a structure the slab's atoms are marked (s) and the layer's (l), and z is from the slab's highest atom under the layer alone. Atoms count as bonded within 1.22 times the sum of their covalent radii plus 0.1 Å, and hollows of different stacking aren't told apart. Wavenumbers are with the slab held still, so by the reduced mass the stretch of a bond to one of its atoms is too low, by up to about half where that atom is much the lighter. The layer is held still too, so the stretch of a heavy atom's bond to one of its light atoms can be several times too low. The layer serves as the surface. Its atoms stay near their places in the lowest arrangement found in which all touch the slab, and none of the slab's moves by over about 1.8 Å. Each energy is taken against that layer alone. Whatever the equation names is added to the whole layer. Whether such a layer would form, or last at a process's temperature, isn't tested here. Each reactant and product is at its lowest found, in a cell of its own with the whole layer.", "the_layer_alone_in_rev-vdW-DF2": {"copies_by_their_bonds": {"Si to 2 Ir and 1 Si": 7, "Si to 1 Si": 7, "Si to 1 Ir and 1 Si": 6, "Si to 1 Ir and 2 Si": 3, "Si to 2 Ir": 1}, "contacts_of_bonding_length_between_copies": {"Si–Si": 36}}, "search": "The learned potential PET-MAD began 18 scans and 40 guesses with the bonds half made, and refined the lowest. DFT tried 2 of its lowest paths, and a lower one may exist. Moves between sites are taken to be faster than the step.", "known_errors": ["Against 15 barriers of small molecules on Ru, Rh, Ir and NiAl, derived from measurements (three are those of functionals that match molecular beams, one of them RPBE), the mean absolute error was 0.41 eV (46% of the mean size) in rev-vdW-DF2, 0.50 (55%) in r²SCAN+rVV10, 0.35 (39%) in optB88-vdW and 0.16 (18%) in RPBE. On average rev-vdW-DF2 put the 7 from the gas 0.56 eV (77%) too low, the 5 splittings on the surface 0.29 eV (31%) too low and the 3 recombinations 0.28 eV (22%) too high. In rev-vdW-DF2, 29 differences between them of over 0.2 eV (0.87 on average) were 58% off, and 86% had the right sign. So rev-vdW-DF2 missed our pass mark (0.2 eV and 25%, with differences under 50% off and 85% right in sign). RPBE met it. Trends between faces are barely tested. No measured case had a halogen, a precursor or a large ligand, or was on Mo or a silicide.", "That check is of clean faces. Among spectators only two values were checked, water's binding among O on Ru and CO's barrier to burning among O on Rh (with 0.44 of a layer, against the measured 0.5), and the mean absolute error was 0.18 eV (20% of the mean size) in rev-vdW-DF2, 0.33 (37%) in r²SCAN+rVV10, 0.18 (21%) in optB88-vdW and 0.27 (30%) in RPBE. These are too few for a pass.", "A lower arrangement may exist. A fragment that is no step's reactant has seldom had such a start.", "Of 161 random states and tops on covered faces, a search twice as long from another seed found one lower by over 0.1 eV for 29 (18%), by 1.12 eV at most, and only a higher one for 25. It found one for 1 of the 2 that had none.", "In 14 random cases with no spin in the narrower cells, VASP's r²SCAN+rVV10 gave the saddles' heights over their two ends within 0.008 eV of this program's on average (1.0% of their mean size), and 0.04 eV at worst."], "outcome": "The top is a saddle that was converged on DFT's forces, with a negative curvature along its mode. DFT relaxations from its two sides gave the structures before and after it. Those could stop at 0.05 eV/Å, so either may be a shelf and no true minimum.", "top_above_the_reactants_eV": {"covered": {"rev-vdW-DF2": 0.82, "r²SCAN+rVV10": 0.96, "optB88-vdW": 0.87, "RPBE": 0.91, "range": "0.14 eV, 16% of their mean size (0.14 eV without RPBE)"}, "clean": {"r²SCAN+rVV10": 0.54, "optB88-vdW": 0.52, "RPBE": 0.43}}, "top_above_the_products_eV": {"covered": {"rev-vdW-DF2": 1.47, "r²SCAN+rVV10": 1.63, "optB88-vdW": 1.66, "RPBE": 1.4, "range": "0.26 eV, 17% of their mean size (0.19 eV without RPBE)"}, "clean": {"r²SCAN+rVV10": 0.93, "optB88-vdW": 0.75, "RPBE": 0.63}}, "reaction_energy_eV": {"covered": {"rev-vdW-DF2": -0.65, "r²SCAN+rVV10": -0.66, "optB88-vdW": -0.79, "RPBE": -0.49, "range": "0.30 eV, 46% of their mean size (0.14 eV without RPBE)", "signs": "agree"}, "clean": {"rev-vdW-DF2": -0.28, "r²SCAN+rVV10": -0.39, "optB88-vdW": -0.23, "RPBE": -0.21}}, "rise_of_the_top_from_the_clean_face_eV": {"r²SCAN+rVV10": 1.01, "optB88-vdW": 0.69, "RPBE": 0.82, "signs": "agree"}, "rates": {"about": "By transition-state theory, at kT/h over the highest in free energy of the top and the two sides, with no tunnelling, diffusion or count of equivalent paths. Where two fragments meet, a constant is per site, and is to be multiplied by both coverages. The adsorbate's atoms vibrate harmonically on a rigid slab, with imaginary modes and those under 50 cm⁻¹ raised to that, which understates the entropy of what is loosely bound. They leave out the layer's own vibrations and the entropy of its arrangements.", "°C": [200, 300, 400], "forward": {"rev-vdW-DF2_zero_point_change_to_the_top_eV": -0.1, "rev-vdW-DF2_prefactor_over_the_top_at_300_°C_per_s": "2.1e+12", "log10_rate_constant_per_s": {"rev-vdW-DF2": [4.6, 6.0, 7.0], "r²SCAN+rVV10": [3.1, 4.7, 5.9], "optB88-vdW": [4.1, 5.6, 6.6], "RPBE": [3.7, 5.2, 6.3], "range": [1.5, 1.3, 1.1], "range_without_RPBE": [1.5, 1.3, 1.1]}}, "backward": {"rev-vdW-DF2_zero_point_change_to_the_top_eV": -0.1, "rev-vdW-DF2_prefactor_over_the_top_at_300_°C_per_s": "1.3e+13", "log10_rate_constant_per_s": {"rev-vdW-DF2": [-1.5, 1.1, 2.9], "r²SCAN+rVV10": [-3.2, -0.3, 1.8], "optB88-vdW": [-3.6, -0.6, 1.5], "RPBE": [-0.8, 1.7, 3.5], "range": [2.8, 2.3, 2.0], "range_without_RPBE": [2.1, 1.7, 1.4]}}}, "in_rev-vdW-DF2": {"apart": {"SiH3*": "Si to 1 Si", "H*": "H to 1 Si", "SiH2*": "Si to 2 Si"}, "along_the_path": {"before": {"eV_against_the_top_on_the_structures_mesh": -0.69, "parting_Si1–H2_Å": 1.49, "bonded": "Si to 1 Si"}, "top": {"eV_against_the_top_on_the_structures_mesh": 0.0, "parting_Si1–H2_Å": 1.9, "bonded": "Si to 1 Si; H to 1 Si"}, "after": {"eV_against_the_top_on_the_structures_mesh": -0.81, "parting_Si1–H2_Å": 3.32, "bonded": "Si to 2 Si; H to 1 Si"}}, "at_the_top": {"bonds_to_the_slab_Å": {"Si1–Si(l)": [2.39], "H2–Si(l)": [1.67]}, "own_bonds_Å": {"Si1–H2": 1.9, "Si1–H3": 1.5, "Si1–H4": 1.5}, "bader_charge_e": -0.32, "bader_charges_e": {"Si1": 1.44, "H2": -0.49, "H3": -0.63, "H4": -0.63}, "work_function_eV": {"the_layer_alone": 4.74, "with_it": 4.76}, "wavenumbers_cm-1": "537i 106 153 264 290 517 556 765 859 1202 2071 2098", "structure_Å": "Si1 0.00 0.00 3.72; H2 -1.81 0.56 3.62; H3 -0.13 -1.04 4.80; H4 0.36 1.30 4.39; Si(l) 1.82 -0.47 2.25; Si(l) -2.90 1.37 2.64"}}, "notes": ["On the clean face, the saddle's mode hardly changes the reacting Si–H distance, so it's mainly another motion, such as a turn, a slide or an approach to the slab."], "doubts": ["Some of these results are doubtful; see the notes after them."], "notes_on_the_results": {"doubts": ["In rev-vdW-DF2 2 of 5 starts of SiH3* on the clean face didn't stay as they were. The lowest of those became SiH2* + H*, 0.30 eV below the given state, which may be short-lived.", "H* moves an atom of the slab or the layer by 1.38 Å, so it doesn't simply lie on the face as that was cut.", "SiH2* moves an atom of the slab or the layer by 1.05 Å, so it doesn't simply lie on the face as that was cut.", "In rev-vdW-DF2 1 of 5 starts of SiH2* on the clean face didn't stay as they were. The lowest of those became SiH* + H*, 0.27 eV above the given state, which may be short-lived.", "The layer itself may not last. In rev-vdW-DF2 a structure of it in which a copy rose out of contact with the slab lay 0.23 eV lower, and was set aside."]}, "run_times": ["a search for a fragment's layers with the learned potential PET-MAD (132 atoms): 5,184 s on 16 vCPUs (AMD EPYC).", "anneals by molecular dynamics, and relaxations with a learned potential, and not DFT (120 atoms): 86 s on one shared H100.", "relaxations with a learned potential, and not DFT (120 atoms): 2 s on one shared H100.", "rev-vdW-DF2 relaxation of a slab in our DFT code, 5 runs (120 atoms): 141 to 278 s each on 16 vCPUs (AMD EPYC).", "rev-vdW-DF2 single point on a slab in our DFT code, with a search for lower electronic states, 4 runs (120 to 124 atoms): 59 to 459 s each on 16 vCPUs (AMD EPYC, Intel Xeon).", "a search for a fragment's poses with the learned potential PET-MAD (124 atoms): 192 s on 16 vCPUs (AMD EPYC).", "a search for a step's saddles with the learned potential PET-MAD (124 atoms): 1,083 s on 16 vCPUs (Intel Xeon).", "rev-vdW-DF2 search for a saddle and its ends in our DFT code, with the learned potential PET-MAD choosing the steps (124 atoms): 785 s on 16 vCPUs (AMD EPYC).", "r²SCAN+rVV10 single point on a slab in our DFT code, with a search for lower electronic states, 2 runs (120 to 124 atoms): 179 to 219 s each on 16 vCPUs (AMD EPYC, Intel Xeon).", "optB88-vdW single point on a slab in our DFT code, with a search for lower electronic states, 2 runs (120 to 124 atoms): 71 to 92 s each on 16 vCPUs (Intel Xeon).", "RPBE single point on a slab in our DFT code, with a search for lower electronic states, 2 runs (120 to 124 atoms): 36 to 157 s each on 16 vCPUs (AMD EPYC, Intel Xeon).", "rev-vdW-DF2 force constants of an adsorbate by finite differences in our DFT code (124 atoms): 845 s on 16 vCPUs (AMD EPYC)."]}